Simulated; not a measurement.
{"formula": "Rb2BaCu2H6", "space_group": "C2/m", "property": "refractive index and optical absorption", "method": {"name": "r²SCAN by independent particles, moved to HSE06's gap, without excitons, local fields, phonons or spin–orbit coupling", "program": "dft", "known_error": "In our tests on 54 crystals with direct gaps over 1.2 eV, it missed the refractive index measured below the gap by 3% on average, while Abbe numbers were about a quarter too high, and absorption near the edge was often only half the measured."}, "notes": ["The onsets share the error of HSE06's gap. In our tests on 80 compounds of Cu or Ag, HSE06 missed the measured gap by 0.35 eV on average, and was usually too narrow.", "Coordinates of k are in the reciprocal axes of the conventional cell.", "The remaining notes are on the crystal's structure and ground state.", "The gap in r²SCAN is typically 20 to 30% too narrow, by our tests."], "values": {"refractive_index_at_long_wavelengths": 1.9, "electronic_permittivity": 3.61, "refractive_index_at_589_nm": 2.03, "refractive_index_at_589_nm_by_polarisation": {"at 46° from a": 1.98, "along b": 2.04, "at 23° from c": 2.06}, "birefringence_at_long_wavelengths": 0.047, "birefringence_at_589_nm": 0.079, "abbe_number": null, "onset_of_direct_absorption_at_1_per_μm_eV": 2.59, "onset_above_band_gap_eV": 0.53, "onset_of_direct_absorption_at_10_per_μm_eV": 3.45, "direct_absorption_at_589_nm_per_μm": 0, "efficiency_of_an_ideal_solar_cell_0.5_μm_thick_by_direct_absorption_percent": 9.7}, "structure": {"cell": {"a": 10.249, "b": 5.666, "c": 7.71, "beta": 112.46}, "sites": [["Rb", "4i", 0.19, 0, 0.6502], ["Ba", "2a", 0, 0, 0], ["Cu", "4i", 0.4587, 0, 0.2411], ["H", "4i", 0.2951, 0, 0.1146], ["H", "8j", 0.0462, 0.2599, 0.3031]], "relaxed_in": "r²SCAN", "starting_structure": "a calculated one from the Alexandria database"}, "ground_state": {"method": "r²SCAN", "program": "dft", "energy_above_hull_meV_per_atom": 92, "magnetic_order": "none"}, "notes_on_the_results": {"notes": ["Every transition is moved up by 0.88 eV, which makes the least direct gap 2.11 eV, as in HSE06. The band gap in HSE06 is 2.06 eV, and without phonons nothing is absorbed between the two.", "The transition across r²SCAN's least direct gap, at the zone-boundary point k = (1, 0, 0), is weak: its Kane energy 2|p|²/m is 0.02 eV, as a mean over polarisations. The first transition at that point whose mean Kane energy is 1 eV or more lies 1.73 eV higher.", "Direct absorption that is under 1 per μm, but can still matter in a thick piece, begins at the least direct gap of 2.11 eV.", "Some polarisation reaches 1 per μm at 2.49 eV, and at 2.71 eV all of them do, a spread of 0.21 eV. The first polarisation lies at 6° from a and the last along b, 90° apart.", "Up to 9 eV, the mean ε₂, smoothed by 0.1 eV, has peaks of 4.0 at 4.3 eV and 3.4 at 6.9 eV.", "The mean index rises by 0.1581 from 656 to 486 nm, for an Abbe number of 6.5, which doesn't count, since the crystal absorbs at or near those wavelengths.", "Sunlight (AM1.5G) offers 13.4 mA/cm² above the band gap of 2.06 eV, of which a film 500 nm thick on a mirror, with no reflection at its front, absorbs 6.1 by direct transitions. With only the radiative loss of a perfect absorber with that gap, a film's efficiency would be 9.7%."]}, "run_times": {"this_property": ["HSE06 single point with band energies (11 atoms, 75 k-points, bands at 7 k-points): 17 s on 16 vCPUs (Intel Xeon).", "r²SCAN single point with independent-particle optics (11 atoms, 100 k-points, 82 bands, k·p interpolation between the k-points): 54 s on 4 vCPUs (Intel Xeon).", "r²SCAN single point with independent-particle optics (11 atoms, 100 k-points, 1 k-point for the optics, 21 empty bands): 20 s on 4 vCPUs (Intel Xeon).", "Together these used 9.5 vCPU-minutes."]}}